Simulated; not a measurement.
{"formula": "CuGaTe2", "space_group": "I-42d", "property": "the volume at which its energy is least, and the bulk modulus", "method": {"name": "AFQMC on the volume, starting from the crystal as relaxed in r²SCAN+rVV10", "program": "Our DFT code; VASP 6.6.1", "by_quantity": ["bulk modulus: AFQMC, under hydrostatic pressure; in a supercell of 8 atoms, carried to the infinite crystal by the RPA", "volume: AFQMC; in a supercell of 8 atoms, carried to the infinite crystal by the RPA"], "in_general": "Auxiliary-field quantum Monte Carlo (AFQMC), without a constraint, in a supercell of up to 168 electrons, carried to the infinite crystal by Hartree–Fock and the random-phase approximation (RPA). It takes three volumes, without vibrations. For twelve simple crystals its volumes lay 0.9% above the measurements in Goldzak et al. (2022) on average, and r²SCAN's 1.2%. Its bulk moduli missed by 2% (at most 8%), and r²SCAN's by 3%. Our DFT code does the random walk, with harder atomic datasets than a ground state's, at their own cutoff. VASP gives Hartree–Fock and the RPA. Our own scripts choose the supercells, extrapolate in the basis and the k-mesh, and add the parts.", "caveats": ["Our DFT code calculated the energy by auxiliary-field quantum Monte Carlo (AFQMC) at 24.35, 26.91 and 29.74 Å³ per atom, in a supercell of 8 atoms at one k-point, with a basis made from PBEsol's orbitals. VASP carried it to the infinite crystal by the random-phase approximation (RPA) on Hartree–Fock orbitals. The cell's shape changes as it does under a slight pressure in r²SCAN+rVV10. At each volume, r²SCAN+rVV10 relaxed the atoms.", "The errors are judged from the walk's noise, and from our tests on other crystals against measurements and in larger supercells."]}, "notes": ["Our DFT code calculated the energy by auxiliary-field quantum Monte Carlo (AFQMC) at 24.35, 26.91 and 29.74 Å³ per atom, in a supercell of 8 atoms at one k-point, with a basis made from PBEsol's orbitals. VASP carried it to the infinite crystal by the random-phase approximation (RPA) on Hartree–Fock orbitals. The cell's shape changes as it does under a slight pressure in r²SCAN+rVV10. At each volume, r²SCAN+rVV10 relaxed the atoms.", "The errors are judged from the walk's noise, and from our tests on other crystals against measurements and in larger supercells. The curve's shape is r²SCAN+rVV10's: the volume takes only its slope from AFQMC, and the bulk modulus its curvature too."], "structure": {"cell": {"a": 6.002, "c": 11.954}, "sites": [["Cu", "4a", 0, 0, 0], ["Ga", "4b", 0, 0, 0.5], ["Te", "8d", 0.2382, 0.25, 0.125]], "relaxed_in": "r²SCAN+rVV10", "starting_structure": "a calculated one from the Materials Project"}, "values": {"volume_by_AFQMC_in_Å³_per_atom": 27.06, "correction_by_AFQMC_to_the_volume_in_%": 0.6, "bulk_modulus_by_AFQMC_in_GPa": 58}, "notes_on_the_results": {"notes": ["Volume by AFQMC: 27.06 ± 0.56 Å³ per atom, with the atoms at rest, which is 0.6% larger than r²SCAN+rVV10's 26.91. The difference is no more than the error, so it doesn't settle which volume is the larger.", "Bulk modulus by AFQMC: 58 ± 7 GPa, at that volume. On the same path r²SCAN+rVV10 gives 57 GPa, at its own volume.", "From the smallest volume to the largest, AFQMC's energy changes by −20 meV per atom, and r²SCAN+rVV10's by −9. Of AFQMC's, Hartree–Fock gives −262, the RPA's correlation 232 and the walk 10.", "Found in the same way, and set against r²SCAN+rVV10's, the volume with Hartree–Fock alone is far over 5% larger, and with the RPA on Hartree–Fock orbitals it is about 1% larger."], "on_the_method": {"uncertainty_of_the_calculation": {"bulk modulus": "7.0 GPa", "volume": "0.56 Å³ per atom"}}}, "run_times": {"this_calculation": ["Our DFT code, PBEsol ground state (8 atoms, 3×3×3 k-mesh): 10 s on 4 vCPUs (AMD EPYC).", "Our DFT code, r²SCAN+rVV10 relaxation in a fixed cell, 5 runs (8 atoms, 200 k-points): from 8 s (1 step) to 47 s (2 steps) on 16 vCPUs, summing to 2.2 min.", "Our DFT code, free-projection AFQMC energy with its PBEsol orbitals, 3 runs (8 atoms, 1 k-point, 72 correlated electrons, 234 orbitals): from 14 min (statistical error of 3.2 meV per atom) to 19 min (statistical error of 2.3 meV per atom) on 32 vCPUs, summing to 51 min."]}}